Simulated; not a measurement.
{"formula": "C11H15CrN2O10", "space_group": "C2/c", "property": "refractive index and optical absorption", "method": {"name": "r²SCAN+rVV10 by independent particles, moved to HSE06's gap, without excitons, local fields, phonons or spin–orbit coupling", "program": "dft", "known_error": "We have no test on magnets, and in our tests on 54 other crystals with direct gaps over 1.2 eV, it missed the refractive index measured below the gap by 3% on average."}, "notes": ["In a magnet one shift for all transitions is crude, and those within an ion's own shell, which colour many such crystals, are missing.", "The onsets share the error of HSE06's gap. In our tests on 44 magnetic insulators of 3d metals, HSE06 missed the measured gap, mostly an edge of absorption, by 0.7 eV on average, and was usually too wide.", "Coordinates of k are in the reciprocal axes of the conventional cell.", "The remaining notes are on the crystal's structure and ground state.", "Without a U, the gap in r²SCAN+rVV10 of a compound with moments on an open d shell can be several times too narrow.", "r²SCAN+rVV10 can choose the wrong magnetic order, or give one to a crystal that really has none."], "caution": "The crystal's structure or ground state is in some doubt; see the notes after the results.", "values": {"refractive_index_at_long_wavelengths": 1.71, "electronic_permittivity": 2.93, "refractive_index_at_589_nm": 1.75, "refractive_index_at_589_nm_by_polarisation": {"nearly perpendicular to the ab plane": 1.52, "at 8° from a": 1.7, "along b": 2.0}, "birefringence_at_long_wavelengths": 0.422, "birefringence_at_589_nm": 0.477, "abbe_number": 25, "onset_of_direct_absorption_at_1_per_μm_eV": 3.92, "onset_above_band_gap_eV": 0.33, "onset_of_direct_absorption_at_10_per_μm_eV": 4.57, "direct_absorption_at_589_nm_per_μm": 0, "efficiency_of_an_ideal_solar_cell_0.5_μm_thick_by_direct_absorption_percent": 0.2}, "structure": {"cell": {"a": 11.419, "b": 20.427, "c": 7.003, "beta": 120.97}, "sites": [["N", "4e", 0, 0.0451, 0.25], ["N", "4e", 0, 0.8441, 0.25], ["H", "4e", 0, 0.0951, 0.25], ["H", "8f", 0.1014, 0.3904, 0.6494], ["H", "8f", 0.0944, 0.2434, 0.7553], ["H", "8f", 0.1518, 0.1749, 0.671], ["H", "8f", 0.1964, 0.042, 0.3058], ["H", "8f", 0.2064, 0.3399, 0.6441], ["H", "8f", 0.2076, 0.0773, 0.8118], ["H", "8f", 0.2055, 0.1853, 0.9548], ["Cr", "4e", 0, 0.3498, 0.25], ["C", "4e", 0, 0.9097, 0.25], ["C", "8f", 0.0656, 0.4795, 0.2435], ["C", "8f", 0.0708, 0.2202, 0.2591], ["C", "8f", 0.1115, 0.0127, 0.2828], ["C", "8f", 0.1155, 0.054, 0.7851], ["C", "8f", 0.1193, 0.1916, 0.7846], ["O", "8f", 0.1076, 0.3484, 0.585], ["O", "8f", 0.1112, 0.4217, 0.2452], ["O", "8f", 0.117, 0.277, 0.2594], ["O", "8f", 0.1181, 0.4694, 0.7321], ["O", "8f", 0.1276, 0.1675, 0.2714]], "relaxed_in": "r²SCAN+rVV10", "starting_structure": "a measured one from the Crystallography Open Database"}, "ground_state": {"method": "r²SCAN+rVV10", "program": "dft", "energy_above_hull_meV_per_atom": 149, "magnetic_order": "antiferromagnetic", "kind_of_order_is_decided_in_this_method": false}, "notes_on_the_results": {"notes": ["Every transition is moved up by 0.94 eV, which makes the least direct gap 3.59 eV, as in HSE06. That is also its band gap.", "The transition across r²SCAN+rVV10's least direct gap, at the zone-boundary point k = (0.5, 0.5, 0), is forbidden or nearly so: its Kane energy 2|p|²/m is under 0.01 eV. The first transition at that point whose mean Kane energy is 1 eV or more lies 1.26 eV higher.", "Direct absorption that is under 1 per μm, but can still matter in a thick piece, begins at the least direct gap of 3.59 eV.", "Some polarisation reaches 1 per μm at 3.89 eV, and at 4.16 eV all of them do, a spread of 0.26 eV. The first polarisation lies along b and the last nearly perpendicular to the bc plane, 90° apart. In between, the strongest absorption falls back to 0.93 per μm, at 4.12 eV.", "Up to 11 eV, the mean ε₂, smoothed by 0.1 eV, has 6 peaks, of which the lowest in energy and the most prominent are 4.4 at 4.9 eV, 3.9 at 6.6 eV, 1.8 at 8.0 eV and 2.2 at 10.2 eV.", "The remaining notes are on the crystal's structure and ground state.", "Its volume ends 6% smaller than in the measured structure from which it began. The calculation leaves out thermal and zero-point expansion.", "The magnetic order is undecided, since the lowest states are too close to rank with confidence.", "The gap depends on the order: in r²SCAN+rVV10 and on the same k-points, another state, with a net moment of 3.0 μB per formula unit, has a gap that is 0.05 eV narrower."]}, "run_times": {"this_property": ["HSE06 single point with band energies (78 atoms, 12 k-points, bands at 4 k-points, spin-polarised): 2.4 min on 32 vCPUs (Intel Xeon).", "r²SCAN+rVV10 single point with independent-particle optics (78 atoms, 63 k-points, 330 bands, k·p interpolation between the k-points, spin-polarised): 7.1 min on 16 vCPUs (Intel Xeon).", "r²SCAN+rVV10 single point with independent-particle optics (78 atoms, 63 k-points, 1 k-point for the optics, 116 empty bands, spin-polarised): 5.5 min on 16 vCPUs (Intel Xeon).", "Together these used 4.6 vCPU-hours."]}}